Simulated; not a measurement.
{"formula": "LiAgAl", "space_group": "P3m1", "property": "orbital make-up of the electronic states", "method": {"name": "r²SCAN, with Löwdin's projections of the states", "program": "our DFT code", "known_error": "In our tests on 61 crystals, our DFT code and VASP agreed within 0.05 eV on a centre and 1 point on a share nine times in ten, but another choice of orbitals often changes a share by 10 to 60% of itself, and typically moves a centre by 0.1 eV, or by 0.3 for an early metal's d and 0.7 for a metal's p."}, "notes": ["Our DFT code projects the states on free atoms' orbitals, made orthogonal by Löwdin's method, and our own script averages over energy, so counts and shares are approximate.", "A shell's centre is the mean energy of the middle 80% of its filled states, over all its element's atoms, and its marks are the means around their 10% and 90% points. Its count includes its share of the bonds, so a formally empty shell has one too.", "Energies are from the Fermi level, and states are counted down to −12 eV, or −17 for Al 3p. A shell may have gaps between its marks, so its centre is a mean and needn't be a level. Weight in a distant band can pull a mark far out, and the centre too.", "Densities of states are of both spins, and are converged to about 5%, except beside narrow peaks and in dips. Those at the Fermi level are averaged over about 0.1 eV, so beside a steep edge they take in its tail.", "The rest of the states lies in shells that aren't named, such as most elements' outer s, or in no orbital, as between the atoms. Most metals' empty p shells aren't projected on, so their neighbours' counts and shares take in part of that weight."], "values": {"filled_shells": {"Ag 4d": {"electrons_per_atom": 9.8, "centre_eV": -5.81, "lower_mark_eV": -6.7, "upper_mark_eV": -4.9}, "Al 3p": {"electrons_per_atom": 2.7, "centre_eV": -3.15, "lower_mark_eV": -6.9, "upper_mark_eV": -0.7}}, "states_at_the_fermi_level_per_eV_per_atom": 0.21, "mean_states_per_eV_per_atom_in_ranges_from_the_fermi_level": {"−1.5 to 0 eV": 0.25, "−0.3 to 0 eV": 0.22, "0 to 0.3 eV": 0.2, "0 to 1.5 eV": 0.19}, "shares_at_the_fermi_level_percent": {"Al 3p": 59, "Ag 4d": 7, "the rest": 35}, "states_at_the_fermi_level_per_eV_per_atom_of_its_element": {"Ag 4d": 0.042, "Al 3p": 0.38}}, "structure": {"cell": {"a": 4.416, "c": 5.488}, "sites": [["Li", "1a", 0, 0, 0], ["Li", "1b", "1/3", "2/3", 0.1478], ["Ag", "1a", 0, 0, 0.4928], ["Ag", "1c", "2/3", "1/3", 0.8494], ["Al", "1b", "1/3", "2/3", 0.6481], ["Al", "1c", "2/3", "1/3", 0.3412]], "relaxed_in": "r²SCAN", "starting_structure": "a calculated one from the Alexandria database"}, "ground_state": {"method": "r²SCAN", "program": "our DFT code", "energy_above_hull_meV_per_atom": 7, "magnetic_order": "none"}, "notes_on_the_results": {"notes": ["Within 1.5 eV of the Fermi level the density of states, per eV and atom and averaged over about 0.1 eV, is highest (0.34) at the lower end of that range. Within 1.5 eV of the Fermi level it is lowest (0.16) at +1.25 eV."]}, "run_times": {"this_property": ["Our DFT code, r²SCAN single point with density of states (6 atoms, 567 k-points, 3,468-point k-mesh for the density of states): 23 s on 16 vCPUs (Intel Xeon)."]}}